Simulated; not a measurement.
{"material": "Au₃In on AlGaN₂(000-1)", "family": "contacts to nitride semiconductors", "design": {"semiconductor": "AlGaN2", "face": "(000-1)", "contact": "Au3In"}, "name": "Au₃In on AlGaN₂(000-1)", "semiconductor": "AlGaN2", "semiconductor_face": "(000-1)", "contact": "Au3In", "contact_structure": "relaxed from COD 1510500", "contact_space_group": "Pmmn", "spin": "none, so any magnetic order is left out", "terminating_element": null, "segregated_element": null, "method": "Periodic cells of alternating semiconductor and contact, each with two interfaces and its own orientation of the contact, which takes the strain. The learned potential PET-MAD chose each cell's endings and arrangement. Our DFT code then relaxed all but the semiconductor's middle in r²SCAN (PAW, 480 eV). A barrier joins r²SCAN's Fermi level to the bulk's HSE06 band edges through the electrostatic potential in that middle, with spin–orbit coupling in the valence edge. It is the named face's, and the interface energy is the mean of that face's and the opposite one's. The interface energy is against the bulk semiconductor and the strained contact, whose strain energy is the learned potential's, at the chemical potentials given, which are in the middle of any range that is left free, and against the pure element for any added atoms. That with no reservoir has each cell at the potentials that favour it least, of those that the two crystals allow with the difference between the two mixed elements held as given. A relaxation has settled once its forces are under 0.12 eV/Å and the next step promises under 0.03 eV, or once they are under 0.35 eV/Å and two steps have gained under 0.03 eV.", "check_against_measurements": {"summary": "This method failed its comparison with measurements on such contacts. Against published electron barriers of 13 contacts on GaN and AlN, it was 1.16 eV off (root mean square), though studies of n-type and p-type layers differ by more than that among themselves. Within one study, the difference between two contacts was 1.00 eV off, which is worse than the 0.42 eV of predicting none. AlGaN₂, BN, most compounds and interface energies are unchecked. That comparison came before the search was made to favour stoichiometric faces, and a rerun of most of its cases was still worse than predicting none. The calculated gaps of GaN and AlN are 3.15 and 5.61 eV, against a measured 3.43 (Liu et al., MRS Proceedings) and 6.02 (Physical Review B 82, 075208, 2010). So these values are this method's, and aren't known to be a real contact's.", "properties": {}}, "notes": ["across this face the ordered alloy is a stack of pure planes, and each face is tried with only three of its four endings, so which parent compound's layer the contact meets, and a surplus of up to a plane, needn't be a preference", "on this polar face the barrier is rough, as the potential's slope in the semiconductor's middle is followed in a straight line to the face", "every interface is clean and at 0 K; the search lets the outer 3 to 4 Å of each crystal mix, which for a reactive metal can take up most or all of the contact, as that may be only 11 Å thick", "the search is short and can miss the lowest arrangement, and the barriers have no image lowering or band bending", "the k-mesh is shifted to leave out the zone's centre, so states at a band's very edge aren't sampled; a negative barrier means that the Fermi level lies in the band, and its size is rough", "VASP supplied the band edges' small steps from the k-mesh to the true extrema, and the spin–orbit shift", "the two mixed elements' chemical potentials differ as the energies of formation of AlN and GaN do, or as nearly as the contact allows", "in choosing the cells, any more or less N than a stoichiometric face has was priced at whichever end of the semiconductor's range of chemical potentials favours it least", "AlGaN₂ is an ordered crystal, which stands for the alloy with equal parts", "the search could add or remove outer atoms, so the element that meets the contact needn't be the one that usually ends this face"], "electron_barrier_eV": 2.87, "hole_barrier_eV": 1.32, "hse06_band_gap_eV": 4.18, "interface_energy_J_per_m2": 1.6, "interface_energy_with_no_reservoir_J_per_m2": 1.66, "values_are": "means over the cells", "cells_without_a_result": 0, "barrier_standard_error_eV": 0.19, "barrier_standard_error_is": "from the 0.27 eV by which such a contact's cells usually scatter", "chemical_potentials_against_the_elements_eV": {"Al": -2.6, "Ga": -0.65, "N": -0.65, "Au": -0.1, "In": -0.29}, "cells": [{"contact_face": "(010)", "contact_strains_percent": [5.7, -0.2], "area_angstrom2": 51.4, "formula": "Al30Au37Ga24In13N54", "electron_barrier_eV": 2.9, "hole_barrier_eV": 1.28, "interface_energy_J_per_m2": 1.54, "rough_electron_barrier_at_the_opposite_face_eV": 1.21, "k_mesh": [6, 4, 1], "largest_force_eV_per_angstrom": 0.076, "relaxation_settled": true, "thickest_mixed_layer_angstrom": 0.0, "contact_atoms": 50, "contact_atoms_over_3.6_angstrom_from_the_semiconductors": 38, "structure_from_the_learned_potential": {"lattice_angstrom": [[4.718, 2.724, 0.0], [-4.718, 8.172, 0.0], [3.253, -3.004, 42.138]], "species": ["Au", "Au", "Au", "Au", "In", "In", "Au", "Au", "Au", "Au", "Au", "Au", "Al", "Al", "Al", "Al", "Al", "Al", "N", "N", "N", "N", "N", "N", "Ga", "Ga", "Ga", "Ga", "Ga", "Ga", "N", "N", "N", "N", "N", "N", "Al", "Al", "Al", "Al", "Al", "Al", "N", "N", "N", "N", "N", "N", "Ga", "Ga", "Ga", "Ga", "Ga", "Ga", "N", "N", "N", "N", "N", "N", "Al", "Al", "Al", "Al", "Al", "Al", "N", "N", "N", "N", "N", "N", "Ga", "Ga", "Ga", "Ga", "Ga", "Ga", "N", "N", "N", "N", "N", "N", "Al", "Al", "Al", "Al", "Al", "Al", "N", "N", "N", "N", "N", "N", "Ga", "Ga", "Ga", "Ga", "Ga", "Ga", "N", "N", "N", "N", "N", "N", "Al", "Al", "Al", "Al", "Al", "Al", "N", "N", "N", "N", "N", "N", "Au", "Au", "Au", "In", "In", "In", "Au", "Au", "Au", "Au", "In", "Au", "Au", "In", "Au", "Au", "Au", "Au", "In", "In", "Au", "Au", "Au", "Au", "Au", "Au", "In", "In", "Au", "Au", "Au", "Au", "Au", "Au", "In", "In", "Au", "Au"], "cartesian_positions_angstrom": [[-0.119, 6.344, -15.747], [2.284, 2.177, -15.758], [-0.356, 3.428, -15.75], [-2.795, 7.472, -15.717], [1.842, 4.69, -14.178], [-0.352, 8.871, -14.232], [4.386, 3.188, -12.985], [1.814, 7.637, -12.984], [-0.299, 5.931, -12.936], [1.853, 2.213, -12.938], [-2.477, 7.642, -12.828], [-0.773, 3.175, -12.897], [0.005, 0.009, -10.489], [-1.62, 8.14, -10.482], [-3.133, 5.444, -10.49], [1.582, 2.709, -10.46], [-0.004, 5.46, -10.46], [-1.531, 2.744, -10.47], [-0.02, 9.066, -10.005], [3.149, 3.645, -9.933], [1.59, 6.348, -9.933], [0.033, 3.648, -9.892], [1.561, 0.904, -9.87], [-1.579, 6.342, -9.869], [-0.007, 9.074, -7.945], [3.147, 3.634, -7.92], [1.577, 6.354, -7.92], [1.57, 0.905, -7.896], [-1.575, 6.352, -7.895], [0.011, 3.636, -7.9], [-0.007, 10.884, -7.295], [1.561, 8.17, -7.294], [-1.568, 2.725, -7.29], [-1.568, 8.173, -7.285], [1.58, 2.725, -7.28], [0.006, 5.451, -7.279], [1.569, 8.171, -5.376], [-1.57, 8.172, -5.372], [3.148, 5.448, -5.372], [0.004, 5.449, -5.369], [-0.001, -0.005, -5.376], [1.576, 2.724, -5.369], [-0.0, 9.078, -4.82], [-3.147, 9.077, -4.826], [1.575, 6.356, -4.822], [-1.574, 6.354, -4.826], [3.148, 3.631, -4.822], [0.002, 3.631, -4.822], [0.0, 9.08, -2.846], [-3.145, 9.08, -2.846], [1.573, 6.356, -2.846], [-1.573, 6.356, -2.846], [3.145, 3.632, -2.846], [0.0, 3.632, -2.846], [1.573, 8.172, -2.178], [-1.573, 8.172, -2.178], [3.145, 5.448, -2.178], [0.0, 5.448, -2.178], [0.0, 0.0, -2.178], [1.573, 2.724, -2.178], [1.573, 8.172, -0.286], [-1.573, 8.172, -0.286], [3.145, 5.448, -0.286], [0.0, 5.448, -0.286], [0.0, 0.0, -0.286], [1.573, 2.724, -0.286], [0.0, 9.08, 0.286], [-3.145, 9.08, 0.286], [1.573, 6.356, 0.286], [-1.573, 6.356, 0.286], [3.145, 3.632, 0.286], [0.0, 3.632, 0.286], [0.0, 9.08, 2.252], [-3.145, 9.08, 2.252], [1.573, 6.356, 2.252], [-1.573, 6.356, 2.252], [3.145, 3.632, 2.252], [0.0, 3.632, 2.252], [1.573, 8.172, 2.919], [-1.573, 8.172, 2.919], [3.145, 5.448, 2.919], [0.0, 5.448, 2.919], [0.0, 0.0, 2.919], [1.573, 2.724, 2.919], [1.573, 8.174, 4.816], [-1.57, 8.171, 4.815], [3.148, 5.45, 4.816], [-0.001, 5.451, 4.813], [0.002, -0.004, 4.816], [1.574, 2.725, 4.815], [-0.0, 9.075, 5.397], [-3.143, 9.077, 5.383], [1.57, 6.358, 5.384], [-1.574, 6.357, 5.394], [3.148, 3.631, 5.38], [0.001, 3.637, 5.384], [1.57, 6.363, 7.345], [-3.143, 9.074, 7.343], [3.15, 3.627, 7.341], [-0.0, 3.644, 7.347], [-1.575, 6.362, 7.36], [0.002, 9.073, 7.368], [3.141, 5.45, 7.98], [1.569, 2.72, 7.985], [-4.712, 8.17, 8.004], [-0.001, 5.463, 8.024], [-3.136, 5.444, 8.035], [-1.579, 8.172, 8.04], [-1.568, 2.713, 9.863], [1.568, 2.724, 9.875], [-4.714, 8.169, 9.904], [-0.004, 5.458, 9.925], [-3.135, 5.446, 9.938], [-1.58, 8.182, 9.948], [3.138, 3.626, 10.374], [-0.014, 3.627, 10.389], [0.01, 9.083, 10.432], [1.592, 6.34, 10.484], [1.558, 0.923, 10.486], [-1.572, 6.366, 10.537], [3.21, 3.559, 12.536], [0.056, 3.857, 12.562], [0.093, 8.875, 12.589], [1.863, 6.113, 12.639], [1.288, 1.2, 12.66], [-1.64, 6.398, 12.774], [-1.684, 8.65, 14.665], [1.318, 7.777, 14.791], [0.835, 4.675, 14.947], [3.433, 3.395, 15.12], [-1.501, 3.364, 16.137], [1.082, 2.08, 16.154], [-1.101, 6.309, 16.208], [-3.879, 7.392, 16.198], [1.109, 7.573, 17.674], [3.506, 3.476, 17.873], [-1.572, 8.786, 17.635], [0.859, 4.653, 17.751], [-1.264, 6.205, 19.104], [1.115, 2.103, 19.135], [-3.936, 7.325, 19.202], [-1.587, 3.314, 19.14], [-1.606, 8.715, 20.555], [0.733, 4.617, 20.602], [1.092, 7.527, 20.598], [3.462, 3.486, 20.687], [-3.96, 7.353, 22.13], [-1.61, 3.278, 22.106], [-1.275, 6.196, 22.1], [1.092, 2.095, 22.116], [1.022, 7.527, 23.488], [3.384, 3.416, 23.524], [-1.617, 8.708, 23.481], [0.718, 4.617, 23.5], [-1.461, 6.088, 25.067], [0.903, 1.992, 25.078], [-4.102, 7.276, 25.11], [-1.782, 3.176, 25.014]]}, "structure_relaxed_in_r2scan": {"lattice_angstrom": [[4.718, 2.724, 0.0], [-4.718, 8.172, 0.0], [3.253, -3.042, 41.991]], "species": ["Au", "Au", "Au", "Au", "In", "In", "Au", "Au", "Au", "Au", "Au", "Au", "Al", "Al", "Al", "Al", "Al", "Al", "N", "N", "N", "N", "N", "N", "Ga", "Ga", "Ga", "Ga", "Ga", "Ga", "N", "N", "N", "N", "N", "N", "Al", "Al", "Al", "Al", "Al", "Al", "N", "N", "N", "N", "N", "N", "Ga", "Ga", "Ga", "Ga", "Ga", "Ga", "N", "N", "N", "N", "N", "N", "Al", "Al", "Al", "Al", "Al", "Al", "N", "N", "N", "N", "N", "N", "Ga", "Ga", "Ga", "Ga", "Ga", "Ga", "N", "N", "N", "N", "N", "N", "Al", "Al", "Al", "Al", "Al", "Al", "N", "N", "N", "N", "N", "N", "Ga", "Ga", "Ga", "Ga", "Ga", "Ga", "N", "N", "N", "N", "N", "N", "Al", "Al", "Al", "Al", "Al", "Al", "N", "N", "N", "N", "N", "N", "Au", "Au", "Au", "In", "In", "In", "Au", "Au", "Au", "Au", "In", "Au", "Au", "In", "Au", "Au", "Au", "Au", "In", "In", "Au", "Au", "Au", "Au", "Au", "Au", "In", "In", "Au", "Au", "Au", "Au", "Au", "Au", "In", "In", "Au", "Au"], "cartesian_positions_angstrom": [[-0.1, 6.371, -15.71], [2.295, 2.2, -15.708], [-0.309, 3.47, -15.756], [-2.762, 7.517, -15.674], [1.78, 4.653, -14.042], [-0.44, 8.832, -14.131], [4.318, 3.175, -12.994], [1.757, 7.589, -13.005], [-0.37, 5.915, -12.928], [1.808, 2.157, -12.916], [-2.57, 7.584, -12.774], [-0.802, 3.164, -12.888], [0.016, 0.008, -10.519], [-1.625, 8.141, -10.496], [-3.127, 5.457, -10.527], [1.583, 2.709, -10.482], [-0.004, 5.462, -10.485], [-1.533, 2.745, -10.482], [-0.02, 9.066, -9.992], [3.154, 3.645, -9.928], [1.591, 6.356, -9.931], [0.034, 3.65, -9.886], [1.56, 0.906, -9.854], [-1.576, 6.343, -9.858], [-0.006, 9.075, -7.972], [3.15, 3.635, -7.943], [1.579, 6.358, -7.946], [1.571, 0.907, -7.911], [-1.573, 6.353, -7.914], [0.014, 3.639, -7.921], [-0.006, 10.883, -7.286], [1.56, 8.172, -7.286], [-1.566, 2.727, -7.284], [-1.565, 8.175, -7.276], [1.583, 2.729, -7.27], [0.011, 5.453, -7.27], [1.569, 8.172, -5.382], [-1.568, 8.174, -5.378], [3.148, 5.449, -5.38], [0.004, 5.45, -5.375], [-0.002, -0.005, -5.382], [1.577, 2.726, -5.374], [0.001, 9.08, -4.809], [-3.146, 9.078, -4.816], [1.576, 6.358, -4.812], [-1.574, 6.355, -4.816], [3.149, 3.634, -4.812], [0.002, 3.633, -4.812], [0.0, 9.08, -2.846], [-3.145, 9.08, -2.846], [1.573, 6.356, -2.846], [-1.573, 6.356, -2.846], [3.145, 3.632, -2.846], [0.0, 3.632, -2.846], [1.573, 8.172, -2.178], [-1.573, 8.172, -2.178], [3.145, 5.448, -2.178], [0.0, 5.448, -2.178], [0.0, 0.0, -2.178], [1.573, 2.724, -2.178], [1.573, 8.172, -0.286], [-1.573, 8.172, -0.286], [3.145, 5.448, -0.286], [0.0, 5.448, -0.286], [0.0, 0.0, -0.286], [1.573, 2.724, -0.286], [0.0, 9.08, 0.286], [-3.145, 9.08, 0.286], [1.573, 6.356, 0.286], [-1.573, 6.356, 0.286], [3.145, 3.632, 0.286], [0.0, 3.632, 0.286], [0.0, 9.08, 2.252], [-3.145, 9.08, 2.252], [1.573, 6.356, 2.252], [-1.573, 6.356, 2.252], [3.145, 3.632, 2.252], [0.0, 3.632, 2.252], [1.573, 8.172, 2.919], [-1.573, 8.172, 2.919], [3.145, 5.448, 2.919], [0.0, 5.448, 2.919], [0.0, 0.0, 2.919], [1.573, 2.724, 2.919], [1.564, 8.171, 4.822], [-1.579, 8.17, 4.822], [3.138, 5.446, 4.822], [-0.009, 5.448, 4.82], [-0.007, -0.005, 4.823], [1.565, 2.722, 4.821], [-0.008, 9.074, 5.392], [-3.152, 9.076, 5.378], [1.562, 6.356, 5.38], [-1.582, 6.355, 5.388], [3.139, 3.629, 5.377], [-0.008, 3.634, 5.379], [1.553, 6.357, 7.349], [-3.161, 9.07, 7.349], [3.132, 3.621, 7.349], [-0.018, 3.638, 7.353], [-1.592, 6.358, 7.364], [-0.015, 9.069, 7.374], [3.124, 5.444, 7.975], [1.55, 2.715, 7.981], [-4.73, 8.165, 7.998], [-0.018, 5.457, 8.015], [-3.154, 5.438, 8.025], [-1.596, 8.169, 8.028], [-1.594, 2.704, 9.87], [1.54, 2.716, 9.884], [-4.74, 8.164, 9.91], [-0.03, 5.448, 9.925], [-3.161, 5.442, 9.937], [-1.609, 8.183, 9.948], [3.11, 3.619, 10.365], [-0.042, 3.62, 10.379], [-0.018, 9.076, 10.419], [1.566, 6.334, 10.479], [1.529, 0.917, 10.487], [-1.595, 6.362, 10.512], [3.168, 3.529, 12.53], [-0.009, 3.876, 12.562], [0.086, 8.851, 12.574], [1.814, 6.116, 12.64], [1.237, 1.202, 12.688], [-1.698, 6.426, 12.75], [-1.693, 8.618, 14.646], [1.387, 7.834, 14.754], [0.881, 4.707, 14.924], [3.49, 3.392, 15.096], [-1.458, 3.352, 16.145], [1.12, 2.088, 16.125], [-1.122, 6.265, 16.288], [-3.859, 7.395, 16.258], [1.123, 7.538, 17.595], [3.539, 3.488, 17.832], [-1.553, 8.786, 17.596], [0.843, 4.607, 17.718], [-1.222, 6.193, 19.13], [1.144, 2.105, 19.113], [-3.909, 7.309, 19.193], [-1.597, 3.294, 19.124], [-1.576, 8.734, 20.483], [0.774, 4.602, 20.559], [1.151, 7.546, 20.545], [3.551, 3.507, 20.634], [-3.871, 7.39, 22.094], [-1.549, 3.304, 22.057], [-1.169, 6.242, 22.064], [1.154, 2.127, 22.106], [1.141, 7.592, 23.426], [3.486, 3.471, 23.45], [-1.494, 8.779, 23.382], [0.817, 4.664, 23.446], [-1.425, 6.092, 24.985], [0.929, 1.992, 25.034], [-4.058, 7.282, 25.146], [-1.727, 3.197, 24.996]]}}, {"contact_face": "(100)", "contact_strains_percent": [5.7, 4.3], "area_angstrom2": 34.3, "formula": "Al20Au17Ga16In7N36", "electron_barrier_eV": 2.83, "hole_barrier_eV": 1.35, "interface_energy_J_per_m2": 1.67, "rough_electron_barrier_at_the_opposite_face_eV": 1.12, "k_mesh": [6, 4, 1], "largest_force_eV_per_angstrom": 0.076, "relaxation_settled": true, "thickest_mixed_layer_angstrom": 0.0, "contact_atoms": 24, "contact_atoms_over_3.6_angstrom_from_the_semiconductors": 16, "structure_from_the_learned_potential": {"lattice_angstrom": [[4.718, 2.724, 0.0], [-3.145, 5.448, 0.0], [0.339, -1.343, 37.027]], "species": ["In", "Au", "Au", "Au", "In", "In", "Au", "Au", "Al", "Al", "Al", "N", "N", "N", "N", "Al", "Ga", "Ga", "Ga", "Ga", "N", "N", "N", "N", "Al", "Al", "Al", "Al", "N", "N", "N", "N", "Ga", "Ga", "Ga", "Ga", "N", "N", "N", "N", "Al", "Al", "Al", "Al", "N", "N", "N", "N", "Ga", "Ga", "Ga", "Ga", "N", "N", "N", "N", "Al", "Al", "Al", "Al", "N", "N", "N", "N", "Ga", "Ga", "Ga", "Ga", "N", "N", "N", "N", "Al", "Al", "Al", "Al", "N", "N", "N", "N", "Au", "Au", "Au", "In", "In", "Au", "Au", "Au", "Au", "In", "Au", "Au", "In", "Au", "Au", "Au"], "cartesian_positions_angstrom": [[-0.591, 5.169, -15.631], [4.361, 2.088, -15.332], [-1.134, 2.371, -15.312], [1.609, 3.114, -15.253], [0.573, 1.256, -13.305], [1.527, 5.374, -13.31], [-0.885, 4.085, -12.743], [2.995, 2.52, -12.716], [-0.032, 5.386, -10.518], [4.638, 2.724, -10.512], [1.642, 2.695, -10.462], [-1.597, 6.31, -9.94], [1.529, 6.353, -9.945], [0.058, 3.594, -9.884], [3.142, 3.7, -9.872], [-1.559, 2.788, -10.462], [-1.576, 6.337, -7.932], [1.559, 6.358, -7.931], [0.018, 3.621, -7.899], [3.146, 3.65, -7.895], [-1.58, 2.743, -7.281], [-0.0, 5.442, -7.29], [1.585, 2.704, -7.283], [-3.15, 5.446, -7.287], [-1.575, 2.729, -5.37], [0.001, 5.447, -5.375], [0.001, -0.001, -5.373], [1.577, 2.717, -5.371], [1.57, 6.356, -4.818], [-1.572, 6.352, -4.819], [3.146, 3.633, -4.822], [0.003, 3.629, -4.822], [1.573, 6.356, -2.846], [-1.573, 6.356, -2.846], [3.145, 3.632, -2.846], [0.0, 3.632, -2.846], [-1.573, 2.724, -2.178], [0.0, 5.448, -2.178], [0.0, 0.0, -2.178], [1.573, 2.724, -2.178], [-1.573, 2.724, -0.286], [0.0, 5.448, -0.286], [0.0, 0.0, -0.286], [1.573, 2.724, -0.286], [1.573, 6.356, 0.286], [-1.573, 6.356, 0.286], [3.145, 3.632, 0.286], [0.0, 3.632, 0.286], [1.573, 6.356, 2.252], [-1.573, 6.356, 2.252], [3.145, 3.632, 2.252], [0.0, 3.632, 2.252], [-1.573, 2.724, 2.919], [0.0, 5.448, 2.919], [0.0, 0.0, 2.919], [1.573, 2.724, 2.919], [-1.572, 2.724, 4.817], [0.001, 5.449, 4.817], [0.001, 0.0, 4.819], [1.575, 2.724, 4.817], [1.573, 6.355, 5.387], [-1.572, 6.356, 5.388], [3.145, 3.632, 5.387], [0.001, 3.632, 5.382], [0.002, 3.633, 7.344], [3.147, 3.632, 7.355], [1.573, 6.358, 7.356], [1.571, 0.908, 7.357], [4.717, 2.724, 8.01], [-1.567, 2.728, 8.005], [1.568, 2.728, 8.011], [-0.0, 5.444, 8.011], [3.143, 5.445, 9.903], [1.579, 2.721, 9.913], [0.001, 5.454, 9.912], [-3.144, 5.448, 9.923], [1.577, 6.353, 10.411], [3.145, 3.635, 10.412], [-1.573, 6.355, 10.419], [-0.001, 3.631, 10.484], [3.114, 3.656, 12.586], [1.585, 6.332, 12.584], [1.617, 0.924, 12.597], [-0.033, 3.62, 12.633], [-3.147, 5.447, 14.751], [0.027, 5.499, 14.792], [1.586, 2.719, 14.804], [3.063, 5.38, 14.814], [1.588, 6.341, 17.066], [-0.09, 3.661, 17.05], [3.196, 3.566, 17.045], [-1.568, 6.339, 16.995], [4.852, 2.701, 19.332], [-0.06, 5.673, 19.326], [-1.75, 2.5, 19.347], [1.455, 2.761, 19.193]]}, "structure_relaxed_in_r2scan": {"lattice_angstrom": [[4.718, 2.724, 0.0], [-3.145, 5.448, 0.0], [0.472, -1.304, 37.025]], "species": ["In", "Au", "Au", "Au", "In", "In", "Au", "Au", "Al", "Al", "Al", "N", "N", "N", "N", "Al", "Ga", "Ga", "Ga", "Ga", "N", "N", "N", "N", "Al", "Al", "Al", "Al", "N", "N", "N", "N", "Ga", "Ga", "Ga", "Ga", "N", "N", "N", "N", "Al", "Al", "Al", "Al", "N", "N", "N", "N", "Ga", "Ga", "Ga", "Ga", "N", "N", "N", "N", "Al", "Al", "Al", "Al", "N", "N", "N", "N", "Ga", "Ga", "Ga", "Ga", "N", "N", "N", "N", "Al", "Al", "Al", "Al", "N", "N", "N", "N", "Au", "Au", "Au", "In", "In", "Au", "Au", "Au", "Au", "In", "Au", "Au", "In", "Au", "Au", "Au"], "cartesian_positions_angstrom": [[-0.719, 5.193, -15.585], [4.269, 2.056, -15.374], [-1.048, 2.311, -15.31], [1.561, 3.237, -15.247], [0.526, 1.162, -13.317], [1.538, 5.389, -13.383], [-0.88, 4.068, -12.727], [2.937, 2.399, -12.712], [-0.026, 5.394, -10.532], [4.648, 2.734, -10.528], [1.656, 2.694, -10.469], [-1.588, 6.313, -9.93], [1.54, 6.361, -9.951], [0.076, 3.6, -9.876], [3.152, 3.71, -9.875], [-1.543, 2.801, -10.476], [-1.57, 6.341, -7.944], [1.565, 6.363, -7.952], [0.029, 3.624, -7.913], [3.152, 3.659, -7.913], [-1.573, 2.751, -7.278], [0.008, 5.447, -7.287], [1.596, 2.708, -7.277], [-3.145, 5.45, -7.286], [-1.572, 2.733, -5.376], [0.004, 5.45, -5.381], [0.002, 0.001, -5.38], [1.58, 2.719, -5.375], [1.572, 6.359, -4.815], [-1.57, 6.352, -4.816], [3.149, 3.637, -4.819], [0.006, 3.632, -4.819], [1.573, 6.356, -2.846], [-1.573, 6.356, -2.846], [3.145, 3.632, -2.846], [0.0, 3.632, -2.846], [-1.573, 2.724, -2.178], [0.0, 5.448, -2.178], [0.0, 0.0, -2.178], [1.573, 2.724, -2.178], [-1.573, 2.724, -0.286], [0.0, 5.448, -0.286], [0.0, 0.0, -0.286], [1.573, 2.724, -0.286], [1.573, 6.356, 0.286], [-1.573, 6.356, 0.286], [3.145, 3.632, 0.286], [0.0, 3.632, 0.286], [1.573, 6.356, 2.252], [-1.573, 6.356, 2.252], [3.145, 3.632, 2.252], [0.0, 3.632, 2.252], [-1.573, 2.724, 2.919], [0.0, 5.448, 2.919], [0.0, 0.0, 2.919], [1.573, 2.724, 2.919], [-1.574, 2.724, 4.818], [-0.0, 5.45, 4.817], [-0.0, 0.001, 4.819], [1.573, 2.724, 4.817], [1.572, 6.356, 5.384], [-1.573, 6.357, 5.384], [3.144, 3.633, 5.384], [-0.0, 3.633, 5.38], [0.001, 3.634, 7.343], [3.146, 3.633, 7.354], [1.573, 6.359, 7.352], [1.571, 0.909, 7.354], [4.718, 2.726, 8.004], [-1.567, 2.729, 8.001], [1.569, 2.728, 8.006], [0.001, 5.446, 8.005], [3.138, 5.445, 9.901], [1.578, 2.722, 9.91], [0.0, 5.46, 9.907], [-3.146, 5.448, 9.916], [1.576, 6.354, 10.417], [3.144, 3.634, 10.412], [-1.576, 6.36, 10.422], [-0.002, 3.635, 10.475], [3.131, 3.698, 12.574], [1.551, 6.427, 12.592], [1.653, 0.828, 12.593], [-0.054, 3.625, 12.624], [-3.112, 5.433, 14.806], [0.014, 5.579, 14.82], [1.541, 2.766, 14.768], [3.069, 5.297, 14.824], [1.647, 6.173, 17.096], [-0.166, 3.747, 17.01], [3.248, 3.396, 17.082], [-1.666, 6.512, 17.02], [4.924, 2.609, 19.297], [-0.117, 5.75, 19.334], [-1.61, 2.372, 19.37], [1.298, 2.936, 19.209]]}}], "notes_on_the_results": {"notes": ["the search could add or remove atoms at the chemical potentials given, as if from a reservoir, and the interface energy includes what that gained; had the two crystals been their only source, with pure elements left over or the alloy's proportions shifted, the same cells would give 1.66 J/m², or less if those elements reacted in turn"]}, "run_times": ["structure search with the learned potential PET-MAD, 2 runs (96 to 158 atoms): 598 to 1,078 s each on 16 vCPUs (AMD EPYC).", "r²SCAN relaxation in our DFT code, 2 runs (96 to 158 atoms): 142 to 365 s each on 16 vCPUs (AMD EPYC).", "r²SCAN single point in our DFT code (158 atoms): 1,800 s on 16 vCPUs (Intel Xeon).", "r²SCAN single point in our DFT code (96 atoms): 173 s on 16 vCPUs (Intel Xeon)."]}